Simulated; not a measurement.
{"formula": "Zn2NCl", "space_group": "Pna2_1", "property": "phonon spectrum", "method": {"name": "harmonic phonons by finite displacements in r²SCAN", "program": "Our DFT code for the forces and phonopy 4.13 for the interpolation, with our own scripts for the force constants and sums", "known_error": "In our tests of r²SCAN, 11 of 136 crystals with a measured structure had an imaginary mode, and in 7 crystals whose lowest mode was at 20i to 73i cm⁻¹, VASP's lay within 9 cm⁻¹ of it."}, "notes": ["The LO–TO splitting is from Born charges and ε∞ found by perturbation theory in our DFT code with r²SCAN.", "The optical frequencies at Γ are without the shift of the longitudinal modes.", "The zone's boundary is listed only where a wave doubles the cell.", "A negative frequency is an imaginary one.", "Wavevectors q are in the reciprocal axes of the conventional cell.", "The remaining notes are on the crystal's structure and ground state.", "The gap in r²SCAN is typically 20 to 30% too narrow, by our tests."], "caution": "Some of these results are doubtful; see the notes after them.", "structure": {"cell": {"a": 6.117, "b": 7.412, "c": 5.95}, "sites": [["Zn", "4a", 0.0169, 0.0263, 0], ["Zn", "4a", 0.1096, 0.6671, 0.1895], ["N", "4a", 0.082, 0.1288, 0.7237], ["Cl", "4a", 0.0856, 0.615, 0.733]], "relaxed_in": "r²SCAN", "starting_structure": "a calculated one from the Materials Project"}, "values": {"has_imaginary_modes": null, "highest_frequency_cm-1": 765, "optical_frequencies_at_gamma_cm-1": [-9, 28, 49, 60, 61, 72, 74, 79, 92, 97, 109, 111, 113, 117, 118, 129, 132, 137, 141, 149, 151, 156, 162, 180, 181, 183, 188, 189, 196, 204, 258, 276, 349, 582, 587, 601, 629, 640, 645, 654, 654, 682, 699, 716, 726], "highest_longitudinal_frequency_at_gamma_cm-1": 765, "frequencies_at_zone_boundary_cm-1": {"q = (0, 1/2, 0)": [15, 15, 52, 52, 58, 58, 65, 65, 69, 69, 79, 79, 103, 103, 110, 110, 116, 116, 126, 126, 136, 136, 150, 150, 171, 171, 176, 176, 195, 195, 211, 211, 219, 219, 324, 324, 591, 591, 630, 630, 641, 641, 652, 652, 700, 700, 721, 721], "q = (1/2, 1/2, 0)": [19, 19, 51, 51, 52, 52, 63, 63, 88, 88, 91, 91, 105, 105, 112, 112, 119, 119, 126, 126, 135, 135, 136, 136, 171, 171, 184, 184, 193, 193, 197, 197, 225, 225, 316, 316, 586, 586, 626, 626, 645, 645, 658, 658, 698, 698, 721, 721], "q = (1/2, 0, 0)": [20, 20, 46, 46, 56, 56, 66, 66, 73, 73, 85, 85, 104, 104, 111, 111, 123, 123, 126, 126, 128, 128, 152, 152, 165, 165, 178, 178, 195, 195, 201, 201, 220, 220, 312, 312, 585, 585, 624, 624, 640, 640, 660, 660, 702, 702, 721, 721], "q = (0, 1/2, 1/2)": [24, 24, 41, 41, 69, 69, 80, 80, 91, 91, 102, 102, 105, 105, 113, 113, 123, 123, 128, 128, 141, 141, 147, 147, 161, 161, 176, 176, 194, 194, 201, 201, 224, 224, 306, 306, 596, 596, 612, 612, 642, 642, 667, 667, 703, 703, 715, 715], "q = (1/2, 0, 1/2)": [41, 41, 41, 41, 80, 80, 80, 80, 97, 97, 97, 97, 110, 110, 110, 110, 126, 126, 126, 126, 144, 144, 144, 144, 156, 156, 156, 156, 194, 194, 194, 194, 269, 269, 269, 269, 601, 601, 601, 601, 658, 658, 658, 658, 710, 710, 710, 710], "q = (0, 0, 1/2)": [43, 43, 56, 56, 66, 66, 67, 67, 90, 90, 94, 94, 109, 109, 112, 112, 119, 119, 124, 124, 136, 136, 144, 144, 171, 171, 173, 173, 192, 192, 194, 194, 231, 231, 304, 304, 587, 587, 613, 613, 643, 643, 660, 660, 701, 701, 725, 725], "q = (1/2, 1/2, 1/2)": [48, 48, 52, 52, 64, 64, 69, 69, 99, 99, 100, 100, 112, 112, 118, 118, 124, 124, 124, 124, 139, 139, 140, 140, 164, 164, 165, 165, 198, 198, 199, 199, 266, 266, 266, 266, 604, 604, 608, 608, 656, 656, 660, 660, 707, 707, 707, 707]}, "dispersion_cm-1": {"(ζ, 0, 0)": {"ζ = 0": [-9, 0, 0, 0, 28, 49, 60, 61, 72, 74, 80, 92, 97, 111, 113, 117, 118, 128, 132, 137, 141, 146, 149, 151, 156, 162, 181, 183, 183, 188, 189, 196, 214, 258, 279, 349, 582, 587, 601, 629, 641, 645, 654, 670, 699, 711, 716, 726], "ζ = 1/4*": [10, 19, 34, 37, 51, 52, 64, 67, 72, 74, 78, 88, 104, 106, 114, 114, 119, 122, 124, 131, 133, 137, 149, 151, 164, 171, 174, 181, 190, 191, 195, 200, 210, 246, 288, 338, 583, 587, 608, 630, 638, 646, 654, 666, 699, 708, 718, 724], "ζ = 1/2": [20, 20, 46, 46, 56, 56, 66, 66, 73, 73, 85, 85, 104, 104, 111, 111, 123, 123, 126, 126, 128, 128, 152, 152, 165, 165, 178, 178, 195, 195, 201, 201, 220, 220, 312, 312, 585, 585, 624, 624, 640, 640, 660, 660, 702, 702, 721, 721]}, "(0, ζ, 0)": {"ζ = 0": [-9, 0, 0, 0, 28, 49, 60, 61, 72, 75, 79, 92, 97, 109, 111, 113, 118, 129, 132, 137, 137, 141, 149, 151, 156, 163, 180, 183, 186, 188, 196, 204, 226, 258, 276, 351, 582, 587, 629, 630, 640, 646, 654, 654, 682, 713, 716, 726], "ζ = 1/4*": [1, 14, 29, 32, 50, 53, 62, 65, 70, 72, 79, 81, 103, 109, 110, 114, 115, 125, 126, 131, 137, 138, 148, 157, 161, 165, 178, 182, 190, 192, 201, 207, 224, 237, 298, 344, 585, 590, 626, 635, 638, 647, 648, 655, 688, 709, 718, 725], "ζ = 1/2": [15, 15, 52, 52, 58, 58, 65, 65, 69, 69, 79, 79, 103, 103, 110, 110, 116, 116, 126, 126, 136, 136, 150, 150, 171, 171, 176, 176, 195, 195, 211, 211, 219, 219, 324, 324, 591, 591, 630, 630, 641, 641, 652, 652, 700, 700, 721, 721]}, "(0, 0, ζ)": {"ζ = 0": [-9, 0, 0, 0, 29, 49, 60, 72, 74, 79, 92, 95, 109, 110, 113, 117, 117, 129, 132, 137, 141, 149, 151, 156, 157, 162, 180, 181, 185, 188, 189, 196, 204, 258, 276, 349, 582, 588, 601, 630, 640, 645, 654, 654, 682, 699, 716, 765], "ζ = 1/4*": [27, 31, 32, 46, 58, 63, 69, 73, 79, 84, 85, 98, 104, 107, 110, 114, 115, 124, 125, 131, 134, 146, 154, 159, 160, 160, 178, 179, 186, 188, 192, 203, 210, 259, 272, 335, 582, 595, 596, 633, 633, 652, 653, 656, 694, 697, 712, 754], "ζ = 1/2": [43, 43, 56, 56, 66, 66, 67, 67, 90, 90, 94, 94, 109, 109, 112, 112, 119, 119, 124, 124, 136, 136, 144, 144, 171, 171, 173, 173, 192, 192, 194, 194, 231, 231, 304, 304, 587, 587, 613, 613, 643, 643, 660, 660, 701, 701, 725, 725]}}, "density_of_states": {"bin_width_cm-1": 40, "percent_of_modes": [4, 14, 17, 16, 13, 5, 2, 3, 1, 0, 0, 0, 0, 0, 4, 5, 7, 6, 2], "percent_imaginary": "<0.1"}, "mean_frequency_cm-1": null, "zero_point_energy_meV_per_atom": null, "vibrational_entropy_J_per_K_mol_atoms": null, "isochoric_heat_capacity_J_per_K_mol_atoms": null}, "ground_state": {"method": "r²SCAN", "program": "our DFT code", "energy_above_hull_meV_per_atom": 0, "magnetic_order": "none"}, "notes_on_the_results": {"notes": ["The force constants are from frozen waves at 8 distinct wavevectors, on a superlattice that is at least 11 Å across. One more wave was calculated, where the interpolation was imaginary.", "It isn't settled whether any mode is imaginary. The lowest calculated mode is 9i cm⁻¹ at Γ. That mode's stiffness is within the calculation's noise of zero. It has 96% of its kinetic energy on Zn. Zn moves furthest.", "The sums over the modes don't count as values, since they need every mode to be real, which is in doubt. With every imaginary mode taken as a real one of the same size, the sums over the zone give a mean frequency of 264 cm⁻¹, a zero-point energy of 49.1 meV per atom, and at 298 K an entropy of 31.2 and a heat capacity of 20.8 J/(K·mol of atoms). The lowest gap in the spectrum runs from 351 to 582 cm⁻¹.", "The dispersion's lines are in the reciprocal axes of the conventional cell, and run from Γ up to the wave that doubles the primitive cell. A point with * is interpolated, which is least sure for the lowest branches, and can make a real mode imaginary. At ζ = 0 the longitudinal modes have their shift for that direction. Here the interpolation may well make the lowest modes too soft."]}, "run_times": {"this_property": ["Our DFT code, r²SCAN single point, 26 runs (16 atoms): from 26 s to 34 s (both of those: 64 k-points) on 4 vCPUs (AMD EPYC), summing to 13 min.", "Our DFT code, r²SCAN single point, 97 runs: from 14 s (32 atoms, 32 k-points) to 2.0 min (96 atoms, 25 k-points) on 16 vCPUs (AMD EPYC), summing to 45 min.", "Our DFT code, r²SCAN DFPT permittivity and Born charges with their ground state (16 atoms, 72 k-points, further k-points of its own for the field's response): 92 s on 4 vCPUs (Intel Xeon 6975P-C).", "phonopy, phonon spectrum and thermal properties from given force constants (16 atoms): 3 s on 4 vCPUs (AMD EPYC).", "phonopy, phonon density of states from given force constants (16 atoms): 2 s on 4 vCPUs (AMD EPYC).", "phonopy, phonon dispersion from given force constants (16 atoms): 2 s on 4 vCPUs (AMD EPYC).", "Together these used 13 vCPU-hours."]}}